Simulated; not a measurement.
{"formula": "YbBr2", "space_group": "Pbca", "property": "effective masses", "method": {"name": "r²SCAN+rVV10 without spin–orbit coupling or phonons, as the bare bands' conductivity masses, averaged over each edge's carriers at 300 K", "program": "The DFT code and BoltzTraP2 26.3.1"}, "notes": ["A carrier's mass is the harmonic mean over directions.", "The distance to the next band is the least at one k-point, among the states within 0.1 eV of the edge.", "Spin–orbit coupling on its heavy atoms can change the masses markedly.", "Spin–orbit coupling splits a degenerate valence top, and can make the holes' density-of-states mass lighter.", "Values are capped at 50 mₑ. A heavier mass is only rough, and the interpolation's noise can make it far too light.", "Coordinates of k are in the reciprocal axes of the conventional cell.", "The remaining notes are on the crystal's structure and ground state.", "A real form can lie above another if it is made at high pressure or temperature. DFT can also misrank two forms, as r²SCAN puts rutile above anatase, and hcp Co above bcc.", "r²SCAN binds trivalent Yb too weakly, by about 0.6 eV for each Yb atom beyond its usual error, and divalent YbCl₂ by 0.4, in our tests against measurement.", "r²SCAN puts ytterbium's filled 4f states too high, so the real gap may be much wider than r²SCAN's.", "With spin–orbit coupling a gap in r²SCAN+rVV10 is usually too narrow, so it needn't be nearer the real one than the gap without."], "caution": "Some of these results are doubtful; see the notes after them.", "values": {"electron_mass_mₑ": 0.29, "electron_masses_by_direction_mₑ": {"along c": 0.26, "along a": 0.31, "along b": 0.32}, "electron_density_of_states_mass_mₑ": 0.29, "effective_density_of_conduction_states_at_300_K_per_cm3": 3.9e+18, "conduction_bottom_at": "Γ", "distance_to_the_next_conduction_band_eV": 0.47, "hole_mass_mₑ": "over 50", "hole_masses_by_direction_mₑ": {"along c": "over 50", "along a": "over 50", "along b": "over 50"}, "hole_density_of_states_mass_mₑ": "over 50", "valence_top_at": "zone-boundary point k = (0.5, 0, 0)", "distance_to_the_next_valence_band_eV": 0.0}, "structure": {"cell": {"a": 6.985, "b": 13.496, "c": 7.279}, "sites": [["Yb", "8c", 0.223, 0.1097, 0.0517], ["Br", "8c", 0.0068, 0.0346, 0.7316], ["Br", "8c", 0.1615, 0.7039, 0.3918]], "relaxed_in": "r²SCAN+rVV10", "starting_structure": "a calculated one from the Materials Project"}, "ground_state": {"method": "r²SCAN+rVV10", "program": "dft", "energy_above_hull_meV_per_atom": 11, "magnetic_order": "none"}, "notes_on_the_results": {"notes": ["The valence band comes within 0.02 eV of its top at Γ too.", "Holes, whose edge lies at the zone-boundary point k = (0.5, 0, 0): 280 mₑ along c, 330 along a and 660 along b, with a harmonic mean of 370. Their band comes within 0.02 eV of that edge at Γ, where the gap counts as direct. Their density-of-states mass, with all bands and valleys, is 80 mₑ. Two bands meet at the edge, to within 5 meV.", "The gap of these bands, 1.09 eV, is well under HSE06's, 3.31, so a light band's mass is probably too light.", "A check of the slopes at some points suggests that the interpolation makes the holes about 9% too heavy.", "r²SCAN+rVV10 puts ytterbium's filled 4f states too high, so the holes here may be theirs where a real crystal's aren't.", "The remaining notes are on the crystal's structure and ground state.", "The crystal lies 11 meV per atom above another structure of this formula, one built by analogy with a form of YbI₂, in space group P-3m1.", "The ground state's band edges weren't searched for again with spin–orbit coupling, so its gap with that may be too wide."], "on_the_method": {"known_error": "We have no test on bands as narrow as its holes', whose masses depend strongly on the functional, and whose real carriers often hop as small polarons."}}, "run_times": {"this_property": ["r²SCAN+rVV10 single point with band energies, 6 runs (24 atoms, 18 k-points): from 17 s (bands at 24 k-points) to 94 s (bands at 320 k-points) on 16 vCPUs (AMD EPYC), summing to 5.5 min.", "BoltzTraP2, band interpolation and Boltzmann transport (24 atoms, 58 bands, 223 irreducible k-points): 18 s on 4 vCPUs (AMD EPYC).", "Together these used 89 vCPU-minutes."]}}